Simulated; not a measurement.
{"formula": "Sc4GeS2", "space_group": "Cmcm", "property": "dilute substitutional solute", "of": {"solute": "P"}, "method": {"name": "r²SCAN supercell, relaxed in a fixed cell and corrected for its strain", "program": "dft", "known_error": "In pure non-magnetic metals, plain r²SCAN missed 22 measured heats of solution by 0.13 eV on average and up to 0.5, 32 changes of volume by 0.6 Å³ and up to 3.8, with transition metals' the worst, and 18 bindings with a vacancy by 0.07 eV and up to 0.2, and all three heats at saturation were 0.3 to 0.7 eV too high; no compound was checked."}, "notes": ["One atom of P took the place of one of Ge or S or Sc in a supercell of 70 atoms that repeats every 11.1 Å, and the atoms were relaxed in the fixed cell. Each of five unlike sites was calculated.", "An element's sites are numbered in the order in which the structure lists them."], "structure": {"cell": {"a": 3.733, "b": 11.962, "c": 12.177}, "sites": [["Sc", "4a", 0, 0, 0], ["Sc", "4c", 0, 0.4458, 0.25], ["Sc", "8f", 0, 0.2715, 0.6231], ["Ge", "4c", 0, 0.1085, 0.25], ["S", "8f", 0, 0.3647, 0.0605]], "relaxed_in": "r²SCAN", "starting_structure": "a calculated one from the Alexandria database"}, "values": {"replaces": "Ge", "heat_of_solution_from_its_element_eV": -3.62, "chemical_potential_of_the_replaced_atom_for_that_heat_from_its_element_eV": -2.45, "heat_of_solution_at_saturation_eV": 0.04, "change_of_volume_Å3_per_solute_atom": -4.1}, "ground_state": {"method": "r²SCAN", "program": "dft", "energy_above_hull_meV_per_atom": 27, "magnetic_order": "none"}, "notes_on_the_results": {"notes": ["Its heat of solution on Ge is −3.62 eV, counted from black P (space group Cmce; measured enthalpies usually start from red P or else from white P, which lies higher), so dissolving it gives off heat. By these energies the host lies above a mixture of other phases, and so can't grow in equilibrium. The conditions that those would set stand in for its growth, with a chemical potential, counted from the element at 0 K, of −2.45 eV for Ge. The heat would be −3.39 eV on S, 1.09 eV on Sc1, 1.67 eV on Sc3 and 2.41 eV on Sc2. At saturation the heat on Ge is 0.04 eV, with chemical potentials, counted from the elements at 0 K, of −3.66 eV for P and −2.45 eV for Ge, in equilibrium with elemental Sc, solid Sc₅Ge₃ from the Materials Project, solid ScS (structure by analogy) and solid Sc₃PS₂ from Alexandria. That heat depends on how stable solid ScS and solid Sc₃PS₂ really are, for which only a predicted structure was used. The higher the heat at saturation, the less dissolves. The host lies 27 meV per atom above its competing phases of other formulas, and is taken as level with them for the chemical potentials, which is a convention: setting them by the host and some of those phases could move a heat by many times that much.", "With the P on Ge, relaxing moves the nearest atoms: 6 Sc by between 0.10 Å inwards and 0.01 Å outwards. The P ends 0.24 Å off the site, and as nearest neighbours has 7 Sc at 2.64 to 2.88 Å. By the cell's stress and the host's bulk modulus, each atom of P would shrink the crystal by 4.1 Å³, or 21% of a mean atom's volume. The solute is set against the supercell relaxed without it, which lies 0.02 eV under the undistorted crystal. This state has no moments, and no run started with one on the solute.", "On S the P would change the volume by +3.3 Å³, and has 6 Sc at 2.51 to 2.58 Å. On Sc1 it would change the volume by +14.2 Å³, ends 1.71 Å off the site, and has 1 Ge at 2.26 Å and 4 Sc at 2.59 Å. On Sc3 it would change the volume by +6.9 Å³, ends 1.12 Å off the site, and has 2 Ge at 2.38 Å and 2 Sc at 2.60 to 2.78 Å. On Sc2 it would change the volume by +9.1 Å³, ends 1.22 Å off the site, and has 2 Ge at 2.30 Å and 1 Sc at 2.69 Å.", "No site between the atoms was calculated. Each cell was relaxed again after the P had been pushed 0.3 Å off its place, so that no symmetry could hold it. That lowered the cell's energy by 0.08 eV for the lone P on Ge, 4.16 eV for the lone P on Sc1 and 0.21 eV for the lone P on Sc2, and the results above are for those forms. A lower form may still have been missed. Zero-point motion and the entropy of vibrations are left out."]}, "run_times": {"this_property": ["Choice of a supercell: 2 s on 16 vCPUs (AMD EPYC).", "r²SCAN single point (14 atoms, 640 k-points): 31 s on 4 vCPUs (AMD EPYC 9R45).", "r²SCAN single point, 23 runs: from 13 s (14 atoms, 640 k-points) to 35 min (70 atoms, 128 k-points, spin-polarised) on 16 vCPUs, summing to 2.7 h.", "r²SCAN relaxation in a fixed cell, 21 runs (70 atoms, 16 k-points): from 36 s (5 steps) to 15 min (spin-polarised, 4 steps) on 16 vCPUs, summing to 57 min.", "Together these used 58 vCPU-hours.", "Its runs, timed or not, include those on the perfect crystal, but not any shared ones behind its elements' energies and its competing phases."]}}